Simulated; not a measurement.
{"material": "amorphous Hf₆₇Si₂₇Zr₆ oxide", "nominal_atomic_percent": {"Hf": 22.33, "O": 66.67, "Si": 9.0, "Zr": 2.0}, "how_its_cells_were_made": "The learned potential PET-MAD-S 1.6 cooled 6 melts of about 100 atoms (starting temperature 4200 to 4500 K) at 92 to 99 K/ps, with its pressure corrected to DFT's, to 45% of their starting temperature, and then to 300 K in a few ps. VASP, in r²SCAN+rVV10 without spin, then relaxed each glass's atoms and volume at 0 K. Springs kept the hot anions from pairing. So fast a quench leaves more disorder than a real glass has, and the composition may really crystallise or unmix.", "cell": "Number 6 of 6. One cell's values scatter about the glass's.", "atoms_in_the_cell": {"Hf": 23, "O": 68, "Si": 9, "Zr": 2}, "structure": {"method": "A learned potential's quench, last relaxed in r²SCAN+rVV10 by our DFT code.", "cubic_cell_side_angstrom": 10.89, "positions_angstrom": {"Hf": [[6.73, 2.18, 10.63], [4.6, 4.38, 8.96], [1.51, 6.31, 8.82], [3.77, 6.5, 0.72], [2.16, 9.08, 10.3], [3.28, 4.09, 3.7], [3.91, 5.95, 6.0], [7.31, 6.43, 6.19], [7.62, 9.1, 4.24], [1.84, 3.72, 7.17], [4.97, 9.62, 1.09], [6.29, 1.1, 6.77], [0.41, 9.4, 4.89], [2.87, 1.31, 9.62], [7.43, 10.24, 9.37], [10.28, 2.31, 10.71], [7.37, 7.69, 0.65], [4.77, 9.51, 5.84], [8.16, 0.04, 1.44], [0.15, 5.83, 5.13], [0.03, 0.27, 7.62], [9.28, 3.45, 7.26], [9.09, 1.45, 4.6]], "O": [[7.53, 2.87, 4.18], [0.67, 7.53, 4.44], [8.47, 0.01, 3.46], [0.85, 4.46, 8.74], [5.83, 3.52, 1.18], [1.35, 2.0, 10.53], [5.75, 2.91, 6.37], [5.63, 9.76, 7.62], [7.44, 4.77, 2.52], [3.39, 2.51, 1.96], [5.78, 5.32, 5.16], [10.84, 9.89, 3.03], [8.5, 3.53, 10.66], [8.43, 9.35, 0.05], [7.96, 6.85, 4.19], [1.73, 1.57, 6.66], [1.24, 4.33, 3.55], [5.48, 7.51, 1.39], [6.18, 8.13, 5.29], [3.27, 3.94, 5.71], [5.62, 6.03, 7.5], [9.23, 8.99, 5.37], [3.11, 8.07, 8.84], [0.42, 9.28, 6.95], [1.62, 10.73, 8.87], [3.27, 8.51, 1.05], [6.34, 0.18, 0.33], [6.53, 10.63, 5.23], [10.23, 2.07, 8.52], [7.46, 1.99, 1.83], [6.96, 9.33, 2.22], [3.93, 4.87, 1.93], [6.06, 8.79, 10.08], [3.64, 10.54, 10.57], [10.74, 3.7, 1.22], [4.84, 6.3, 9.93], [7.56, 6.14, 10.38], [1.56, 5.87, 6.49], [3.44, 4.42, 10.61], [8.48, 1.01, 10.41], [9.83, 5.1, 3.42], [1.95, 6.81, 10.7], [10.82, 3.78, 6.12], [9.14, 10.18, 8.22], [6.54, 1.13, 8.74], [8.27, 1.78, 6.5], [4.57, 2.3, 10.54], [10.19, 0.8, 1.27], [6.55, 3.9, 9.29], [9.53, 6.46, 6.29], [3.35, 2.81, 8.32], [3.33, 6.0, 4.14], [8.86, 4.93, 8.47], [1.83, 0.47, 2.04], [0.58, 9.6, 0.46], [5.39, 3.38, 3.71], [7.81, 4.41, 6.06], [2.44, 10.2, 5.18], [2.89, 1.68, 4.19], [7.6, 7.8, 7.73], [4.37, 10.88, 2.6], [10.85, 7.49, 8.83], [4.24, 0.66, 6.28], [8.79, 6.98, 1.82], [3.23, 5.34, 7.93], [10.53, 0.49, 5.62], [10.28, 2.48, 3.5], [3.93, 7.9, 6.53]], "Si": [[10.77, 3.83, 2.8], [4.18, 3.49, 0.88], [6.44, 3.79, 5.18], [2.76, 0.86, 5.63], [6.74, 3.28, 2.64], [8.46, 5.92, 2.97], [3.16, 1.04, 2.68], [0.45, 10.59, 1.7], [7.91, 4.75, 9.74]], "Zr": [[9.6, 8.19, 7.47], [5.09, 7.79, 8.48]]}}, "density": {"method": "The volume that VASP's r²SCAN+rVV10 gave after the learned potential's quench.", "known_error": "It was 4% from the measured density (root mean square) in 45 oxide glasses and dense films.", "g_per_cm3": 7.24}, "thermal_conductivity": {"method": "Calculated by the harmonic theory of Allen and Feldman, in r²SCAN+rVV10 without spin, by our plane-wave PAW DFT code. That relaxed the cell's atoms again at its volume, to 0.003 eV/Å, and found its force constants by perturbation theory, at 500 eV and Γ. They were interpolated to 4×4×4 wavevectors, with the long-ranged forces of the Born charges. A mode's diffusivity sums its couplings to the others by the heat flux, and we gave that sum's delta function a Gaussian's standard deviation of 1.2 meV, which is four spacings of the lower half of the modes. The modes have Bose–Einstein statistics, and the structure is frozen at every temperature. Anharmonicity, the long free paths of sound waves, any electrons' heat and a film's interfaces are left out.", "known_error": "It usually reads low, and it failed its check on films. For about 55 bulk oxide glasses at room temperature, it gave a median 0.8 of the measured value, and 0.65 to 1.1 for eight in ten. About a quarter of those were measured as diffusivities, which we multiplied by our own heat capacities. For 19 oxide and nitride films the median was 0.8 too, but that range was 0.5 to 1.6, and it predicted the changes between one laboratory's films no better than assuming none. In–Zn and In–Ga–Zn oxides read 0.45 to 0.75, and no oxide of Hf or Zr could be checked. Other temperatures are nearly unchecked, and the cold values can be much lower still, as Si₃N₄'s was at 100 K.", "at_300_k_w_per_m_k": 0.696, "along_x_y_and_z_at_300_k_w_per_m_k": [0.663, 0.734, 0.691], "by_temperature_w_per_m_k": {"100 K": 0.324, "150 K": 0.455, "200 K": 0.559, "250 K": 0.638, "300 K": 0.696, "400 K": 0.771, "500 K": 0.814, "600 K": 0.841}}, "dielectric_response": {"method": "Perturbation theory in r²SCAN+rVV10 by our DFT code, on a shifted 2×2×2 mesh, with the ions' part from the harmonic modes at Γ. One soft mode can dominate that part in a cell.", "known_error": "These weren't themselves checked against measurements. In 356 oxide cells both constants were a median 2% above those of a method in VASP, whose static constant erred by about 25% against measured oxides. That one was 1.6 to 1.8 times too high for five of nine films with much La or Zr, and only 0.4 to 0.6 of the four highest measured constants, those of Nb₂O₅, SrTa₂O₆, LaLuO₃ and a bismuth borate.", "electronic_dielectric_constant": 3.74, "static_dielectric_constant": 13.8, "mean_born_charges_e": {"Hf": 4.76, "O": -2.24, "Si": 3.69, "Zr": 4.8}}, "run_times": ["r²SCAN+rVV10 relaxation, perturbation theory with a field and Allen–Feldman sums in our DFT code (102 atoms): 796 s on 16 vCPUs (AMD EPYC)."]}